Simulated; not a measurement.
{"material": "amorphous Ti₇₉Al₂₁ oxide", "nominal_atomic_percent": {"Al": 7.25, "O": 65.46, "Ti": 27.29}, "how_its_cells_were_made": "The learned potential PET-MAD-S 1.6 cooled 6 melts of about 100 atoms (starting temperature 2900 to 3300 K) at 63 to 73 K/ps, with its pressure corrected to DFT's, to 45% of their starting temperature, and then to 300 K in a few ps. VASP, in r²SCAN+rVV10 without spin, then relaxed each glass's atoms and volume at 0 K. Springs kept the hot anions from pairing. So fast a quench leaves more disorder than a real glass has, and the composition may really crystallise or unmix.", "cell": "Number 1 of 6. One cell's values scatter about the glass's.", "atoms_in_the_cell": {"Al": 8, "O": 66, "Ti": 27}, "structure": {"method": "A learned potential's quench, last relaxed in r²SCAN+rVV10 by our DFT code.", "cubic_cell_side_angstrom": 10.541, "positions_angstrom": {"Al": [[5.06, 5.85, 1.71], [9.84, 6.01, 2.42], [2.34, 5.03, 10.3], [3.64, 7.69, 9.33], [5.46, 7.53, 4.49], [7.67, 3.98, 7.75], [8.6, 7.56, 4.77], [0.73, 1.14, 0.48]], "O": [[1.67, 1.69, 2.04], [4.46, 7.96, 0.32], [0.82, 7.27, 1.59], [4.39, 3.4, 5.95], [2.51, 3.65, 4.11], [7.89, 0.34, 4.65], [7.42, 2.0, 7.62], [2.06, 1.14, 9.88], [2.04, 6.42, 4.03], [7.04, 0.76, 9.85], [8.01, 3.36, 1.33], [9.35, 8.6, 0.51], [10.06, 7.48, 8.64], [5.66, 5.95, 5.23], [0.92, 1.79, 5.05], [0.52, 5.05, 9.96], [4.32, 1.43, 9.05], [7.85, 5.75, 8.28], [3.27, 5.75, 6.36], [2.69, 3.43, 0.45], [0.12, 4.19, 4.8], [9.65, 7.54, 3.36], [1.01, 10.01, 1.15], [6.22, 5.78, 0.4], [0.75, 10.01, 3.63], [1.81, 3.44, 6.67], [7.03, 8.21, 9.47], [7.12, 3.87, 5.95], [9.23, 8.02, 6.36], [9.04, 10.22, 2.65], [10.06, 10.31, 6.01], [3.16, 4.52, 8.81], [0.65, 6.11, 6.58], [10.3, 1.76, 8.0], [5.29, 9.98, 3.5], [10.42, 2.75, 0.65], [4.84, 7.23, 2.83], [1.16, 9.74, 8.14], [8.6, 4.99, 3.25], [9.41, 4.23, 7.07], [8.53, 5.98, 5.53], [5.48, 4.55, 2.85], [4.82, 6.57, 8.5], [3.13, 0.75, 6.64], [7.1, 8.24, 4.21], [3.7, 9.25, 8.6], [9.03, 2.27, 5.47], [8.46, 3.34, 9.34], [3.2, 0.8, 4.19], [5.75, 0.62, 6.06], [9.42, 0.72, 0.13], [2.93, 8.77, 2.64], [3.76, 0.03, 1.2], [5.49, 2.83, 0.24], [6.68, 9.27, 1.39], [7.04, 1.17, 2.14], [2.11, 6.88, 9.77], [0.57, 4.74, 2.31], [4.45, 8.55, 5.5], [9.81, 2.14, 3.1], [5.91, 3.96, 8.33], [4.35, 2.19, 2.25], [8.78, 10.03, 8.53], [6.44, 2.61, 4.09], [9.25, 5.98, 0.72], [3.31, 5.72, 1.28]], "Ti": [[5.96, 2.78, 2.14], [9.51, 6.27, 7.18], [0.96, 3.23, 3.15], [8.76, 1.75, 1.66], [9.4, 4.13, 0.15], [2.3, 0.04, 2.71], [10.34, 9.02, 2.1], [7.05, 10.0, 3.17], [10.1, 9.28, 7.51], [0.05, 2.82, 6.53], [4.69, 9.1, 1.66], [4.35, 10.3, 5.35], [6.5, 6.48, 9.35], [0.19, 6.9, 10.24], [5.92, 2.12, 9.15], [7.84, 9.49, 10.38], [3.63, 2.0, 0.44], [8.77, 1.34, 8.88], [8.79, 4.27, 4.83], [7.12, 1.76, 5.63], [9.88, 0.6, 4.44], [2.51, 6.98, 2.45], [4.3, 4.86, 7.6], [5.57, 4.24, 4.79], [2.73, 0.15, 8.4], [2.75, 2.29, 5.47], [1.82, 5.26, 5.49]]}}, "density": {"method": "The volume that VASP's r²SCAN+rVV10 gave after the learned potential's quench.", "known_error": "It was 4% from the measured density (root mean square) in 45 oxide glasses and dense films.", "g_per_cm3": 3.64}, "thermal_conductivity": {"method": "Calculated by the harmonic theory of Allen and Feldman, in r²SCAN+rVV10 without spin, by our plane-wave PAW DFT code. That relaxed the cell's atoms again at its volume, to 0.003 eV/Å, and found its force constants by perturbation theory, at 500 eV and Γ. They were interpolated to 4×4×4 wavevectors, with the long-ranged forces of the Born charges. A mode's diffusivity sums its couplings to the others by the heat flux, and we gave that sum's delta function a Gaussian's standard deviation of 1.3 meV, which is four spacings of the lower half of the modes. The modes have Bose–Einstein statistics, and the structure is frozen at every temperature. Anharmonicity, the long free paths of sound waves, any electrons' heat and a film's interfaces are left out.", "known_error": "It usually reads low, and it failed its check on films. For about 55 bulk oxide glasses at room temperature, it gave a median 0.8 of the measured value, and 0.65 to 1.1 for eight in ten. About a quarter of those were measured as diffusivities, which we multiplied by our own heat capacities. For 19 oxide and nitride films the median was 0.8 too, but that range was 0.5 to 1.6, and it predicted the changes between one laboratory's films no better than assuming none. In–Zn and In–Ga–Zn oxides read 0.45 to 0.75, and no oxide of Hf or Zr could be checked. Other temperatures are nearly unchecked, and the cold values can be much lower still, as Si₃N₄'s was at 100 K.", "at_300_k_w_per_m_k": 1.15, "along_x_y_and_z_at_300_k_w_per_m_k": [1.17, 1.18, 1.1], "by_temperature_w_per_m_k": {"100 K": 0.495, "150 K": 0.74, "200 K": 0.922, "250 K": 1.05, "300 K": 1.15, "400 K": 1.27, "500 K": 1.35, "600 K": 1.39}}, "dielectric_response": {"method": "Perturbation theory in r²SCAN+rVV10 by our DFT code, on a shifted 2×2×2 mesh, with the ions' part from the harmonic modes at Γ. One soft mode can dominate that part in a cell.", "known_error": "These weren't themselves checked against measurements. In 356 oxide cells both constants were a median 2% above those of a method in VASP, whose static constant erred by about 25% against measured oxides. That one was 1.6 to 1.8 times too high for five of nine films with much La or Zr, and only 0.4 to 0.6 of the four highest measured constants, those of Nb₂O₅, SrTa₂O₆, LaLuO₃ and a bismuth borate.", "electronic_dielectric_constant": 4.72, "static_dielectric_constant": 22.0, "mean_born_charges_e": {"Al": 3.28, "O": -2.42, "Ti": 4.94}}, "run_times": ["r²SCAN+rVV10 relaxation, perturbation theory with a field and Allen–Feldman sums in our DFT code (101 atoms): 569 s on 16 vCPUs (AMD EPYC)."]}